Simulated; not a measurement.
{"formula": "Fe4Pd5", "space_group": "I4/mmm", "property": "relaxed structure and formation energy", "method": {"name": "r²SCAN", "program": "dft", "known_error": "On magnetic metals in our tests, it missed measured formation enthalpies by 0.08 eV per atom and volumes by 2% on average. Its competing phases and elements may have used one too. Put on one zero, their energies agreed within 0.13 meV per atom in nine of ten, but about one magnetic run in fifty ended in another state."}, "notes": ["A learned potential took the relaxation's first steps, and DFT finished it. No distortion of lower symmetry was looked for, except any that an order of spins or orbitals brings, so the crystal may be unstable against one.", "The hull is built from a list of measured and predicted phases of these elements, in the same method. Most of those were relaxed by a learned potential and then loosely by DFT, which in a few left the potential's cell as it was.", "In our tests the cohesive energies of 22 transition metals missed by 0.4 eV per atom on average, and a compound carries its elements' errors in proportion.", "The states at the Fermi level are averaged over about 0.1 eV.", "A label such as Pd1 counts that element's sites, in the structure's order.", "The formation energy is relative to ferromagnetic bcc Fe and fcc Pd (ferromagnetic in r²SCAN, unlike the real metal; the moments lower it by about 10 meV per atom).", "Our list of phases has no other structure of this formula, so none was compared.", "r²SCAN puts the magnetic metals Cr, Fe and Co too low in energy beside many of their compounds, so one that has been made can seem unstable, most of all where that element is among its competing phases. In our tests, the formation energies of CoSb, Co₂P, Zr₂Co, HfCo₂, FeGe, FeSi and Cr₃Si lay about 0.1 to 0.2 eV per atom above measured ones, but those of Pt's alloys with Cr or Fe (CrPt₃, FePt, FePt₃ and Fe₃Pt) lay about as far below.", "r²SCAN can give a metal moments that are too large, or that the real one lacks, and can choose the wrong order."], "values": {"formation_energy_eV_per_atom": -0.093, "energy_above_hull_meV_per_atom": 43, "cohesive_energy_eV_per_atom": 4.44, "band_gap_eV": 0.0, "states_at_fermi_level_per_eV_per_atom": 0.89, "unenhanced_sommerfeld_coefficient_mJ_per_K2_per_mol_of_atoms": 2.1, "density_g_per_cm3": 10.02, "volume_Å3_per_atom": 13.9, "magnetic_order": "ferromagnetic", "kind_of_order_is_decided_in_this_method": true, "net_moment_μB_per_formula_unit": 14.38, "dimensions_of_bonding": 3, "is_polar": false, "nearest_neighbours_Å": {"Fe–Fe": 2.57, "Fe–Pd": 2.61}, "neighbours": {"Fe": "5 Fe (1 at 2.57 and 4 at 2.69 Å) and 7 Pd (2 at 2.61, 1 at 2.68 and 4 at 2.75 Å) [cuboctahedron]", "Pd1": "4 Fe at 2.68 Å and 8 Pd at 2.76 Å [cuboctahedron]", "Pd2": "6 Fe (2 at 2.61 and 4 at 2.75 Å) and 6 Pd (2 at 2.67, 2 at 2.71 and 2 at 2.76 Å) [cuboctahedron]"}, "lowest_mixture_of_other_formulas": [{"formula": "FePd2", "space_group": "I4/mmm", "share_of_atoms": 0.733, "formation_energy_eV_per_atom": -0.161, "structure_is_from": "Alexandria"}, {"formula": "Fe3Pd", "space_group": "P4/nmm", "share_of_atoms": 0.267, "formation_energy_eV_per_atom": -0.07, "structure_is_from": "our own calculations"}], "energy_above_that_mixture_meV_per_atom": 43}, "structure": {"cell": {"a": 7.931, "c": 3.979}, "sites": [["Fe", "8i", 0.338, 0, 0], ["Pd", "2a", 0, 0, 0], ["Pd", "8h", 0.3293, 0.3293, 0]], "relaxed_in": "r²SCAN", "before_relaxation": {"source": "a calculated one from the Alexandria database", "space_group": "I4/mmm", "cell": {"a": 8.095, "c": 3.861}, "sites": [["Fe", "8i", 0.3418, 0, 0], ["Pd", "2a", 0, 0, 0], ["Pd", "8h", 0.3305, 0.3305, 0]]}}, "notes_on_the_results": {"notes": ["The relaxed crystal is itself among the listed phases, one from Alexandria."]}, "run_times": {"relaxation_and_ground_state": ["The learned potential PET-OMat, first guess at the structure, which DFT may not use (9 atoms): 9 s on 4 vCPUs (AMD EPYC).", "r²SCAN single point, 12 runs: from 6 s (9 atoms, 81 k-points, spin-polarised) to 2.7 min (18 atoms, 180 k-points, spin-polarised, light settings) on 4 vCPUs, summing to 7.8 min.", "r²SCAN single point, 6 runs (18 atoms, spin-polarised): from 13 s (160 k-points, light settings) to 30 s (324 k-points) on 16 vCPUs (AMD EPYC), summing to 1.7 min.", "r²SCAN relaxation (9 atoms, 320 k-points, spin-polarised, 9 steps): 83 s on 4 vCPUs (Intel Xeon Platinum 8259CL).", "r²SCAN relaxation (9 atoms, 1,029 k-points, spin-polarised, 5 steps): 4 s on one H100 GPU.", "r²SCAN relaxation, 3 runs (18 atoms, spin-polarised): from 24 s (180 k-points, 6 steps) to 61 s (180 k-points, 11 steps) on 16 vCPUs (AMD EPYC), summing to 2.3 min.", "r²SCAN single point (9 atoms, 320 k-points, spin-polarised, light settings): 39 s on 4 vCPUs (AMD EPYC).", "r²SCAN single point with band energies (9 atoms, 1,029 k-points, bands at 229 k-points, spin-polarised): 17 s on 16 vCPUs (AMD EPYC).", "Together these used 1.8 vCPU-hours and 4 s of an H100."]}}